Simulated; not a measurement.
{"material": "Al0.67Sc0.33N with Si on 8.33% of the cation sites and C on 8.33% of the anion sites, stress-free", "series": ["Wurtzites with 4 Si on cation sites and 4 C on anion sites, in a cell of 48 formula units, stress-free: the host changes", "Al0.67Sc0.33N with n Si on cation sites and n C on anion sites, in a cell of 48 formula units, stress-free: the number n changes", "Al0.67Sc0.33N with 4 X on cation sites and 4 C on anion sites, in a cell of 48 formula units, stress-free: the element X changes"], "method": "Plane-wave PAW DFT in our DFT code, with static nuclei, in a neutral periodic cell of 48 formula units, Al28Sc16Si4C4N44. Structures were searched with the learned potential PET-MAD, which also proposed the steps, and relaxed on r²SCAN+rVV10's forces at the k-point (¼, ¼, ¼). Values in r²SCAN, PBEsol and LDA are each relaxed again in that functional, on its own lattice, and HSE06's are single points on the r²SCAN+rVV10 structures. Energies, gaps and charges are taken on four k-points that include Γ, after a search for lower electronic states, which also tries spin in the main method, and in the others if the gap is narrow. A gap is between the last filled and the first empty level there, a defect's included. The smooth cutoff is centred at 570 eV, or 510 eV in HSE06. The cell's size and c/a are free, and it keeps its hexagonal or cubic shape. The cations are in one fixed quasi-random arrangement. Coordinations are Hoppe's effective ones, with their weighted bond lengths. PET-MAD tried each compensating vacancy or guest anion on each site in turn, separately in each stress-free phase. The layered structure is the wurtzite's own cell, relaxed with each column's mean buckling held at zero, so it needn't be a minimum. Rock salt and zinc blende have a quasi-random arrangement of their own. Two cells' levels are lined up by the mean electrostatic potential at their N atoms. There is no vibrational, surface or interface energy.", "known_errors": ["The checks against measurements give mean differences, for r²SCAN+rVV10 unless another method is named. Our marks were set beforehand. A value's is in brackets, and changes between compositions or stresses have to be within 50% of their size, with 80% going the right way.", "The lattice constant a, against AlScN and GaScN films: 0.8% off on 13 values (mark 1%); the changes are 31% off; 9 of 9 go the right way. This met our marks.", "The ratio c/a, against AlScN, AlBN, GaScN and ZnMgO films: 0.9% off on 20 values (mark 1.5%); the changes are 33% off; 12 of 12 go the right way. This met our marks.", "The HSE06 gap, against AlScN, AlBN, AlYN and ZnMgO films: 12% off on 13 values (mark 10%); the changes are 39% off; 7 of 8 go the right way. This missed our marks.", "The dopant's share past which rock salt is lower than wurtzite, against where it first appears in films: 33% off on 4 values (mark 25%). This missed our marks. It's 49% against 35 to 40% in AlScN, 37% against 58% in ZnMgO, and 19% against 30% in AlCrN.", "Other dopants weren't checked, nor the effects of vacancies or strain.", "VASP's r²SCAN+rVV10 differs by 1% on 7 energies (of 339 meV per formula unit on average).", "In undoped crystals, on 33 energies (of 350 meV per formula unit on average), the differences from the RPA are 3% for r²SCAN+rVV10, 5% for r²SCAN, 9% for PBEsol, 6% for LDA and 4% for HSE06.", "A doped cell's stress-free phases are searched twice, the second time harder. So a lower form may remain.", "Another quasi-random arrangement of the dopants changed 36 energies between phases by 5% on average, and 27 meV per formula unit at most."], "energy_over_the_wurtzite_phase_meV_per_formula_unit": {"layered hexagonal (held flat)": {"r²SCAN+rVV10": 141.1, "r²SCAN": 150.7, "PBEsol": 100.5, "LDA": 93.2, "HSE06": 139.7, "methods_agree_on_the_sign": "yes"}, "rock salt": {"r²SCAN+rVV10": 198.8, "r²SCAN": 240.9, "PBEsol": 116.1, "LDA": 97.4, "HSE06": 204.1, "methods_agree_on_the_sign": "yes"}, "zinc blende": {"r²SCAN+rVV10": 104.6, "r²SCAN": 102.6, "PBEsol": 99.3, "LDA": 104.7, "HSE06": 107.5, "methods_agree_on_the_sign": "yes"}}, "lowest_of_these": {"r²SCAN+rVV10": "wurtzite", "r²SCAN": "wurtzite", "PBEsol": "wurtzite", "LDA": "wurtzite", "HSE06": "wurtzite"}, "changes": {"from": "AlN with Sc on 33.3% of the cation sites, stress-free", "the layered hexagonal (held flat) phase's energy over the wurtzite phase's, in meV per formula unit": {"r²SCAN+rVV10": 65.5, "r²SCAN": 64.4, "PBEsol": 59.8, "LDA": 62.2, "HSE06": 65.6, "methods_agree_on_the_sign": "yes"}, "the rock salt phase's energy over the wurtzite phase's, in meV per formula unit": {"r²SCAN+rVV10": 96.9, "r²SCAN": 93.5, "PBEsol": 89.7, "LDA": 94.1, "HSE06": 95.1, "methods_agree_on_the_sign": "yes"}, "the zinc blende phase's energy over the wurtzite phase's, in meV per formula unit": {"r²SCAN+rVV10": 1.0, "r²SCAN": 0.5, "PBEsol": 0.4, "LDA": 1.5, "HSE06": 0.6, "methods_agree_on_the_sign": "too close to tell"}, "the wurtzite phase's gap, in eV": {"r²SCAN+rVV10": -1.4, "r²SCAN": -1.43, "PBEsol": -1.26, "LDA": -1.26, "HSE06": -1.49, "methods_agree_on_the_sign": "yes"}, "the wurtzite phase's last filled and first empty levels, in eV": {"HSE06": [1.27, -0.22]}}, "phases": {"wurtzite": {"search": "PET-MAD relaxed 251 starts, of which 251 kept this phase, and r²SCAN+rVV10 refined 18.", "r²SCAN+rVV10": {"a_A": 3.268, "c_A": 4.956, "c_over_a": 1.516, "mean_u": 0.3986, "least_and_most_buckling_of_a_column_A": [0.29, 0.66], "volume_per_cation_site_A3": 22.92, "by_element": {"Al": {"coordination": 4.0, "bond_A": 1.911, "bader_charge_e": 2.49}, "Sc": {"coordination": 4.0, "bond_A": 2.089, "bader_charge_e": 1.88}, "Si": {"coordination": 3.9, "bond_A": 1.82, "bader_charge_e": 3.03}, "N": {"coordination": 3.7, "bond_A": 1.935, "bader_charge_e": -2.29}, "C": {"coordination": 3.6, "bond_A": 1.954, "bader_charge_e": -2.79}}}, "r²SCAN": {"a_A": 3.27, "c_A": 4.974}, "PBEsol": {"a_A": 3.275, "c_A": 4.931}, "LDA": {"a_A": 3.252, "c_A": 4.877}, "gap_eV": {"r²SCAN+rVV10": 2.3, "r²SCAN": 2.32, "PBEsol": 1.93, "LDA": 1.88, "HSE06": 3.09}, "lowest_sites_found": [{"what": "C", "bonded_sites": ["Al", "Al", "Sc", "Si"], "nearest_dopant_A": 1.9}, {"what": "C", "bonded_sites": ["Al", "Sc", "Sc", "Si"], "nearest_dopant_A": 2.0}, {"what": "C", "bonded_sites": ["Al", "Al", "Si", "Si"], "nearest_dopant_A": 2.0}, {"what": "C", "bonded_sites": ["Al", "Sc", "Si", "Si"], "nearest_dopant_A": 1.9}]}, "layered hexagonal (held flat)": {"r²SCAN+rVV10": {"a_A": 3.413, "c_A": 4.329, "c_over_a": 1.268, "mean_u": 0.5, "least_and_most_buckling_of_a_column_A": [0.0, 0.0], "volume_per_cation_site_A3": 21.84, "by_element": {"Al": {"coordination": 4.5, "bond_A": 1.974, "bader_charge_e": 2.5}, "Sc": {"coordination": 4.8, "bond_A": 2.115, "bader_charge_e": 1.86}, "Si": {"coordination": 3.8, "bond_A": 1.854, "bader_charge_e": 2.99}, "N": {"coordination": 4.3, "bond_A": 1.998, "bader_charge_e": -2.3}, "C": {"coordination": 4.4, "bond_A": 1.999, "bader_charge_e": -2.72}}}, "r²SCAN": {"a_A": 3.417, "c_A": 4.338}, "PBEsol": {"a_A": 3.42, "c_A": 4.309}, "LDA": {"a_A": 3.394, "c_A": 4.266}, "gap_eV": {"r²SCAN+rVV10": 1.51, "r²SCAN": 1.53, "PBEsol": 1.15, "LDA": 1.08, "HSE06": 2.28}, "last_filled_and_first_empty_levels'_shifts_from_the_wurtzite_phase_eV": {"HSE06": [0.66, -0.15]}}, "rock salt": {"search": "PET-MAD relaxed 251 starts, of which 251 kept this phase, and r²SCAN+rVV10 refined 18.", "r²SCAN+rVV10": {"a_A": 4.232, "volume_per_cation_site_A3": 18.95, "by_element": {"Al": {"coordination": 5.7, "bond_A": 2.062, "bader_charge_e": 2.52}, "Sc": {"coordination": 5.8, "bond_A": 2.176, "bader_charge_e": 1.88}, "Si": {"coordination": 4.4, "bond_A": 1.891, "bader_charge_e": 2.94}, "N": {"coordination": 5.5, "bond_A": 2.075, "bader_charge_e": -2.31}, "C": {"coordination": 4.7, "bond_A": 2.058, "bader_charge_e": -2.74}}}, "r²SCAN": {"a_A": 4.24}, "PBEsol": {"a_A": 4.225}, "LDA": {"a_A": 4.189}, "gap_eV": {"r²SCAN+rVV10": 1.43, "r²SCAN": 1.46, "PBEsol": 0.95, "LDA": 0.86, "HSE06": 2.2}, "last_filled_and_first_empty_levels'_shifts_from_the_wurtzite_phase_eV": {"HSE06": [0.29, -0.6]}, "lowest_sites_found": [{"what": "C", "bonded_sites": ["Al", "Al", "Al", "Sc", "Sc", "Si"], "nearest_dopant_A": 2.1}, {"what": "C", "bonded_sites": ["Al", "Al", "Sc", "Sc", "Si", "Si"], "nearest_dopant_A": 2.1}, {"what": "C", "bonded_sites": ["Al", "Al", "Al", "Sc", "Sc", "Si"], "nearest_dopant_A": 2.1}, {"what": "C", "bonded_sites": ["Sc", "Sc", "Sc", "Sc", "Si", "Si"], "nearest_dopant_A": 2.1}]}, "zinc blende": {"search": "PET-MAD relaxed 251 starts, of which 251 kept this phase, and r²SCAN+rVV10 refined 13.", "r²SCAN+rVV10": {"a_A": 4.529, "volume_per_cation_site_A3": 23.22, "by_element": {"Al": {"coordination": 4.0, "bond_A": 1.917, "bader_charge_e": 2.47}, "Sc": {"coordination": 4.0, "bond_A": 2.078, "bader_charge_e": 1.86}, "Si": {"coordination": 4.0, "bond_A": 1.827, "bader_charge_e": 3.0}, "N": {"coordination": 3.8, "bond_A": 1.943, "bader_charge_e": -2.27}, "C": {"coordination": 3.6, "bond_A": 1.929, "bader_charge_e": -2.86}}}, "r²SCAN": {"a_A": 4.535}, "PBEsol": {"a_A": 4.53}, "LDA": {"a_A": 4.494}, "gap_eV": {"r²SCAN+rVV10": 2.06, "r²SCAN": 2.08, "PBEsol": 1.68, "LDA": 1.67, "HSE06": 2.68}, "last_filled_and_first_empty_levels'_shifts_from_the_wurtzite_phase_eV": {"HSE06": [-0.05, -0.47]}, "lowest_sites_found": [{"what": "C", "bonded_sites": ["Al", "Al", "Al", "Si"], "nearest_dopant_A": 2.0}, {"what": "C", "bonded_sites": ["Al", "Al", "Al", "Si"], "nearest_dopant_A": 2.0}, {"what": "C", "bonded_sites": ["Al", "Al", "Si", "Si"], "nearest_dopant_A": 2.0}, {"what": "C", "bonded_sites": ["Sc", "Sc", "Si", "Si"], "nearest_dopant_A": 2.0}]}}, "r²SCAN+rVV10_structure_of_the_wurtzite_phase": {"cell_A": [[9.804, 0.0, 0.0], [0.0, 11.321, 0.0], [0.0, 0.0, 9.911]], "fractional_positions": {"Al": "0.0003 0.0081 0.0026; 0.1651 0.2402 0.0039; 0.9983 0.1603 0.2553; 0.9942 0.0089 0.5071; 0.1520 0.2569 0.5001; 0.9940 0.1735 0.7548; 0.1590 0.9258 0.2591; 0.9881 0.4932 0.5048; 0.9959 0.6715 0.7454; 0.1603 0.9211 0.7503; 0.3330 0.1687 0.2634; 0.5053 0.4066 0.2614; 0.5100 0.2480 0.5025; 0.3400 0.4999 0.0083; 0.5029 0.7448 0.9974; 0.5120 0.9185 0.2613; 0.5137 0.7481 0.5096; 0.5074 0.9105 0.7475; 0.8324 0.2430 0.0029; 0.6710 0.1600 0.2603; 0.6751 0.9977 0.5063; 0.8315 0.2523 0.5022; 0.6735 0.1652 0.7503; 0.8409 0.9209 0.2611; 0.6790 0.4992 0.5031; 0.8282 0.7512 0.5064; 0.6762 0.6641 0.7524; 0.8398 0.9223 0.7488", "Sc": "0.1574 0.4142 0.2233; 0.9940 0.5052 0.9733; 0.1637 0.7555 0.0043; 0.1560 0.7549 0.4802; 0.3369 0.9959 0.0042; 0.5017 0.2551 0.9992; 0.3386 0.9991 0.4871; 0.3282 0.1652 0.7363; 0.5033 0.4189 0.7361; 0.3448 0.6702 0.2478; 0.3250 0.4903 0.4823; 0.3276 0.6667 0.7397; 0.6709 0.9983 0.9978; 0.8293 0.4126 0.2329; 0.8332 0.7558 0.9949; 0.6714 0.6670 0.2476", "Si": "0.1597 0.4110 0.7633; 0.9927 0.6718 0.2601; 0.8300 0.4142 0.7599; 0.6562 0.4972 0.0009", "N": "0.9980 0.0025 0.1962; 0.1653 0.2289 0.1970; 0.9925 0.1690 0.4481; 0.1403 0.4121 0.4349; 0.9990 0.0111 0.6966; 0.1466 0.2634 0.6942; 0.9977 0.1689 0.9452; 0.9865 0.5295 0.1896; 0.9748 0.6556 0.4413; 0.1502 0.9346 0.4479; 0.1514 0.7601 0.6979; 0.9983 0.6780 0.9315; 0.1561 0.9295 0.9421; 0.3403 0.0012 0.2277; 0.5038 0.2433 0.2139; 0.3305 0.1867 0.4605; 0.5203 0.4110 0.4561; 0.3365 0.9834 0.7003; 0.5149 0.2430 0.6953; 0.3281 0.1664 0.9447; 0.5038 0.4343 0.9458; 0.3480 0.4883 0.2109; 0.5118 0.7674 0.1867; 0.3488 0.6724 0.4640; 0.5232 0.9072 0.4512; 0.3062 0.4836 0.6938; 0.5187 0.7470 0.6991; 0.3427 0.6613 0.9607; 0.5055 0.9000 0.9360; 0.6734 0.9988 0.2103; 0.8339 0.2315 0.1946; 0.6711 0.1621 0.4528; 0.8293 0.4120 0.4447; 0.6722 0.0005 0.6996; 0.8308 0.2596 0.6974; 0.6744 0.1683 0.9386; 0.6475 0.4929 0.1803; 0.8500 0.7590 0.2075; 0.6703 0.6627 0.4558; 0.8381 0.9168 0.4541; 0.6923 0.5025 0.6935; 0.8320 0.7555 0.7004; 0.6588 0.6491 0.9493; 0.8489 0.9271 0.9373", "C": "0.1809 0.4070 0.9534; 0.1508 0.7530 0.2286; 0.9954 0.4916 0.7128; 0.8034 0.4101 0.9474"}}, "run_times": ["one phase's search with PET-MAD, and its r²SCAN+rVV10 relaxations in our DFT code, 6 runs (96 atoms): 826 to 3,482 s each on 8 vCPUs (AMD EPYC 9755, Intel Xeon).", "one route's r²SCAN+rVV10 relaxations and elastic bands in our DFT code, with starts and steps from PET-MAD (96 atoms): 690 s on 8 vCPUs (AMD EPYC 9755).", "r²SCAN+rVV10 single points in our DFT code, with a search for lower electronic states and Bader charges (96 atoms): 639 s on 8 vCPUs (AMD EPYC 9755).", "the phases, bands and saddle relaxed again in r²SCAN, in our DFT code, with steps from PET-MAD (96 atoms): 530 s on 8 vCPUs (Intel Xeon 6975P-C).", "r²SCAN single points in our DFT code, with a search for lower electronic states (96 atoms): 278 s on 8 vCPUs (AMD EPYC 9755).", "the phases, bands and saddle relaxed again in PBEsol, in our DFT code, with steps from PET-MAD (96 atoms): 431 s on 8 vCPUs (AMD EPYC 9755).", "PBEsol single points in our DFT code, with a search for lower electronic states (96 atoms): 66 s on 8 vCPUs (AMD EPYC 9755).", "the phases, bands and saddle relaxed again in LDA, in our DFT code, with steps from PET-MAD (96 atoms): 433 s on 8 vCPUs (AMD EPYC 9755).", "LDA single points in our DFT code, with a search for lower electronic states (96 atoms): 62 s on 8 vCPUs (AMD EPYC 9755).", "HSE06 single points in our DFT code, with a search for lower electronic states (96 atoms): 38 s on one H100."]}